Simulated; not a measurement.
{"formula": "PbGa2I2Br2", "space_group": "C2/m", "property": "band gap", "method": {"name": "HSE06, without phonons or spin–orbit coupling, but for the values that name the coupling", "program": "dft", "known_error": "In our tests on ten halides of Tl or Pb, HSE06 without spin–orbit coupling missed the measured gap by 0.3 eV on average, either way."}, "notes": ["HSE06's band edges were sought on its k-mesh, at points where the ground state's bands lie at or near their edges, and where its own levels pointed to a narrower gap. So a place that symmetry doesn't fix is usually taken from those bands, and is only rough.", "The change that spin–orbit coupling makes to the gap is from HSE06 made self-consistent with it.", "In our tests on five halides of Tl or Pb, HSE06's gap with the coupling was 0.4 to 1.0 eV narrower than the measured one.", "Coordinates of k are in the reciprocal axes of the conventional cell."], "structure": {"cell": {"a": 14.865, "b": 4.403, "c": 8.864, "beta": 120.03}, "sites": [["Pb", "2a", 0, 0, 0], ["Ga", "4i", 0.129, 0, 0.5336], ["I", "4i", 0.4519, 0, 0.215], ["Br", "4i", 0.2172, 0, 0.3059]], "relaxed_in": "r²SCAN+rVV10", "starting_structure": "a calculated one from the Alexandria database"}, "values": {"band_gap_eV": 2.76, "gap_type": "indirect", "valence_top_at": "near k = (1, 0.39, 0)", "conduction_bottom_at": "zone-boundary point k = (0, 0, 0.5)", "least_direct_gap_eV": 2.88, "least_direct_gap_at": "near k = (0.19, 0, 0.2)", "band_gap_with_spin_orbit_eV": 2.44, "least_direct_gap_with_spin_orbit_eV": 2.5}, "ground_state": {"method": "r²SCAN+rVV10", "program": "dft", "energy_above_hull_meV_per_atom": 105, "band_gap_eV": 2.42, "band_gap_with_spin_orbit_eV": 2.11, "magnetic_order": "none"}, "run_times": {"this_property": ["HSE06 single point with band energies, 2 runs (7 atoms): 12 s (45 k-points, bands at 10 k-points) and 12 s (24 k-points, bands at 4 k-points) on 16 vCPUs (Intel Xeon).", "HSE06+SOC single point with band energies (7 atoms, 24 k-points, bands at 4 k-points): 2.6 min on 16 vCPUs (Intel Xeon).", "Together these used 47 vCPU-minutes."]}}